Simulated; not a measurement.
{"formula": "ZrSi2", "space_group": "Cmcm", "property": "dilute substitutional solute", "of": {"solute": "Ir"}, "method": {"name": "r²SCAN supercell, relaxed in a fixed cell and corrected for its strain", "program": "dft", "known_error": "In pure non-magnetic metals, plain r²SCAN missed 22 measured heats of solution by 0.13 eV on average and up to 0.5, 32 changes of volume by 0.6 Å³ and up to 3.8, with transition metals' the worst, and 18 bindings with a vacancy by 0.07 eV and up to 0.2, and all three heats at saturation were 0.3 to 0.7 eV too high; no compound was checked."}, "notes": ["One atom of Ir took the place of one of Si or Zr in a supercell of 54 atoms that repeats every 9.3 Å, and the atoms were relaxed in the fixed cell. Each of three unlike sites was calculated.", "No site between the atoms was calculated. Each relaxation kept its starting symmetry, so a lower form with less would have been missed. Zero-point motion and the entropy of vibrations are left out.", "An element's sites are numbered in the order in which the structure lists them."], "values": {"replaces": "Si", "site": ["Si", "4c", 0, 0.7497, 0.25], "heat_of_solution_from_its_element_eV": -0.03, "chemical_potential_of_the_replaced_atom_for_that_heat_from_its_element_eV": -0.01, "heat_of_solution_at_saturation_eV": 1.72, "change_of_volume_Å3_per_solute_atom": 1.4}, "structure": {"cell": {"a": 3.687, "b": 14.87, "c": 3.666}, "sites": [["Zr", "4c", 0, 0.1059, 0.25], ["Si", "4c", 0, 0.4483, 0.25], ["Si", "4c", 0, 0.7497, 0.25]], "relaxed_in": "r²SCAN", "starting_structure": "a measured one from the Crystallography Open Database"}, "ground_state": {"method": "r²SCAN", "program": "dft", "energy_above_hull_meV_per_atom": 0, "magnetic_order": "none"}, "notes_on_the_results": {"notes": ["Its heat of solution on Si2 is −0.03 eV, counted from fcc Ir (space group Fm-3m), so dissolving it gives off heat. That is for the growth of the host that favours the solute most, with a chemical potential, counted from the element at 0 K, of −0.01 eV for Si, in equilibrium with solid ZrSi from the Materials Project. It would be 0.55 eV on Si1 and 0.65 eV on Zr, in the growth that favours each. At saturation the heat on Si2 is 1.72 eV, with chemical potentials, counted from the elements at 0 K, of −1.76 eV for Ir and −0.01 eV for Si, in equilibrium with solid ZrSi from the Materials Project and solid Ir₃Si₅ from the Materials Project. The higher that is, the less dissolves.", "Relaxing moves the nearest atoms: 4 Si by 0.08 Å inwards on average; 4 Zr by 0.02 Å outwards on average. By the cell's stress and the host's bulk modulus, each atom of Ir would swell the crystal by 1.4 Å³, or 9% of a mean atom's volume. The Ir has next to no moment."]}, "run_times": {"this_property": ["Choice of a supercell: 2 s on 16 vCPUs (Intel Xeon).", "r²SCAN single point, 3 runs (6 atoms, 1,728 k-points): 17 to 21 s each on 4 vCPUs (AMD EPYC), summing to 55 s.", "r²SCAN single point, 6 runs (54 atoms): from 23 s (16 k-points, spin-polarised) to 95 s (192 k-points) on 16 vCPUs (AMD EPYC), summing to 5.7 min.", "r²SCAN relaxation in a fixed cell, 6 runs (54 atoms, 16 k-points): from 23 s (6 steps) to 51 s (8 steps) on 16 vCPUs (AMD EPYC), summing to 3.0 min.", "Together these used 2.4 vCPU-hours.", "Its runs, timed or not, include those on the perfect crystal, but not any shared ones behind its elements' energies and its competing phases."]}}